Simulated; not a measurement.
{"formula": "Sc7Sn3C2", "space_group": "Cmmm", "property": "Mössbauer parameters", "of": {"nucleus": "119Sn"}, "method": {"name": "r²SCAN", "program": "dft", "known_error": "In our tests its isomer shifts missed 27 measured ones by 0.12 mm/s on average, and its splittings were typically a quarter off, and too large for tin(II)."}, "notes": ["The parameters are for atoms at rest. Velocities are for the γ ray of 23.87 keV. The splitting has the sign of eQVzz, for the excited level's tabulated quadrupole moment Q of −132 mb (Stone, IAEA, INDC(NDS)-0833, 2021). A site's number counts its element's sites in the structure's order.", "The isomer shift is against CaSnO₃ or SnO₂, from the density at the nucleus by a straight line that is fitted to the measured shifts of 27 sites. How well it ranks similar crystals hasn't been tested.", "Spin–orbit coupling is left out, which can move the gradients at and beside Sn. In our tests it moved some heavy elements' by next to nothing, and Bi's in Bi₂Se₃ by over half."], "values": {"sites": {"Sn1": {"isomer_shift_mm_per_s": 1.62, "quadrupole_splitting_mm_per_s": -0.08, "Vzz_1e21_V_per_m2": 0.85, "asymmetry": 0.77, "Vzz_axis": "along b"}, "Sn2": {"isomer_shift_mm_per_s": 1.78, "quadrupole_splitting_mm_per_s": -0.53, "Vzz_1e21_V_per_m2": 6.4, "asymmetry": 0.1, "Vzz_axis": "along b"}}, "mean_isomer_shift_mm_per_s": 1.72}, "structure": {"cell": {"a": 4.518, "b": 23.07, "c": 4.456}, "sites": [["Sc", "2a", 0, 0, 0], ["Sc", "4i", 0, 0.1977, 0], ["Sc", "4i", 0, 0.4005, 0], ["Sc", "4j", 0, 0.0969, 0.5], ["Sn", "2c", 0.5, 0, 0.5], ["Sn", "4j", 0, 0.3091, 0.5], ["C", "4i", 0, 0.0986, 0]], "relaxed_in": "r²SCAN", "starting_structure": "a calculated one from the Alexandria database"}, "ground_state": {"method": "r²SCAN", "program": "dft", "energy_above_hull_meV_per_atom": 41, "magnetic_order": "none"}, "notes_on_the_results": {"notes": ["By Löwdin's projections, Sn1's valence shell holds 1.41 s and 3.50 p electrons, of which the p orbital along the axis of Vzz holds 1.16 electrons, and the two across it 1.17 each on average; Sn2's valence shell holds 1.45 s and 3.35 p electrons, of which the p orbital along the axis of Vzz holds 1.05 electrons, and the two across it 1.15 each on average. These counts move charge from anions to cations, so they compare only between sites with like neighbours, and to about 0.03 electron. In our tests an imbalance of under 0.2 electron followed the gradient poorly. In a few test crystals an s electron was worth about +3.6 mm/s of shift, and a p electron −0.4."]}, "run_times": {"this_property": ["r²SCAN single point with electric field gradients, 2 runs (12 atoms): 10 s (432 k-points) and 15 s (800 k-points) on 16 vCPUs (AMD EPYC).", "r²SCAN single point (12 atoms, 432 k-points): 18 s on 16 vCPUs (AMD EPYC).", "Together these used 11 vCPU-minutes."]}}